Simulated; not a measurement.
{"film": "amorphous In–Ga oxide (In:Ga = 3:1)", "defect": "an oxygen vacancy", "method": "Plane-wave PAW DFT in VASP 6.6.1, with the potentials In_d, Ga_d_GW, Zn, O and H, at 450 eV, in a periodic amorphous cell of about 72 metal atoms, made self-consistent at the one k-point (¼, ¼, ¼). Each run begins with a rough one in PBEsol, which in a charged cell gives a BRMIX warning, as it starts from neutral atoms. Every run is a single point at a structure that r²SCAN relaxed in our DFT code, in a cell that a learned potential had quenched. A defect's structure is a minimum from a search about one site. It needn't be the lowest there, nor its charge the stable one. The cell has one defect for about 100 O, and a uniform background cancels any charge. Its O are matched to the perfect film's by the least movement, which also names any vacant site, and a distance from the defect is from the nearest of that site and its H. The O K edge is the absorption of X-rays by one O's 1s electron, in the dipole approximation, as the mean of three polarisations. The cell is made self-consistent, without spin, with a whole 1s electron or half of one taken from that O and from the cell, in the meta-GGA r²SCAN or LAK. With that density held, the empty levels are found at four special k-points. A line's energy is its level, plus the cost in total energy of the whole hole in the same functional, plus one constant for each method, which puts crystalline ZnO's highest peak at 537.6 eV, the median of seven published spectra, which span 1.1 eV. Lines are Gaussians, 1 eV wide at half height, and there are no vibrations or excitations of a second electron. Everything is for 528 to 548 eV. The edge is where the cross-section first reaches 0.25 Mb, the mean energy is weighted by it, and a peak is a maximum that stands out by 3% of the highest. An initial-state shift is the depth of r²SCAN's 1s level with no hole, less the mean in the perfect cell. For that, the levels of the half of the atoms that lie furthest from the defect are aligned with the perfect cell's. The O is the hydroxyl's, or at a vacancy the one within 4 Å whose level the vacancy changes most, up or down. It's compared with the O at the same site of the perfect film. A film's spectrum would be the mean over all its O. The initial-state shifts aren't corrected for the charged defect's periodic images or background. In, Ga and Zn count as bonded to O within 2.65, 2.35 and 2.5 Å, and to H within 2.45, 2.2 and 2.25, and H to O within 1.3.", "film's_making": "The film is modelled by 8 cubic, periodic and stoichiometric cells of 180 atoms, with no surface and no hydrogen of their own. A learned potential cooled each from a melt, at 10 K/ps from 1,900 to 700 K, at no pressure. r²SCAN relaxed the cells to zero pressure, though a cube keeps a shear stress of about 1 GPa, and aged them: it put a vacancy (neutral, and +2) or a proton at each O, or a hydride beside each metal atom, relaxed, undid that and relaxed again, and kept any form that was over 0.04 eV lower with no O–O or metal–metal bond. A wider search can still find lower ones. A sputtered or ALD film isn't made so, and its structure may differ.", "known_errors": "At three sites in r²SCAN with a whole hole, a 3×3×3 mesh in place of the four k-points changed the cross-section by 1% on average, and moved the edge and peaks by at most 0.1 eV, though a faint peak can come or go. No larger cell was tried, and no second code has repeated a spectrum.", "lab_check": "Six measured peaks of crystalline β-Ga₂O₃, In₂O₃ and Mg(OH)₂ were compared with our nearest ones. On the scale that we had fixed beforehand, from the highest peaks of ZnO and MgO, r²SCAN's with a whole hole were 1.0 eV off on average, or 30% of the peaks' spacing, which misses our bar of 15%. That matched different peaks of MgO, so after seeing the spectra we set the scale here on ZnO alone. On it the miss is 0.5 eV (15%) with a whole hole in either functional, which is no fresh test. Half a hole does as well on the oxides, but gives no separate first peak in the hydroxide. The heights weren't checked, and we found no measured spectrum of a film like these or of a defect.", "series": "O K edges: oxygen vacancies in amorphous In–Ga oxide (In:Ga = 3:1)", "cell": {"name": "cell 3, site 144", "atoms_with_no_defect": "In54 Ga18 O108", "side_Å": 13.35, "film's_density_g/cm³": 6.51}, "charge": "+2", "metals_about_the_vacant_site_in_the_perfect_film": "In2Ga", "atoms_within_4_Å_of_the_defect_or_described_below,_by_their_numbers_in_this_cell,_xyz_in_Å": "the vacant site: 0.00 0.00 0.00; O 75: -1.38 1.29 0.15; In 3: -0.94 -0.31 -2.26; In 40: -1.18 0.79 2.17; Ga 71: -0.64 2.66 -0.83; O 131: 1.64 -1.98 1.43; O 112: -2.51 -1.13 -1.04; O 165: 2.54 -0.95 -1.24; Ga 60: 2.89 -0.94 0.52; O 93: -0.74 1.79 -2.46; O 74: -0.08 -3.24 -0.61; O 162: -2.76 -0.51 1.80; O 86: 0.30 0.18 3.41; O 140: 0.70 -1.05 -3.23; O 160: 1.12 3.22 -0.62; In 50: -2.49 -2.30 0.79; O 88: 3.12 0.64 1.41; In 37: -3.57 0.54 -0.20; In 23: 1.47 -2.69 -1.93; Ga 59: 0.57 -3.51 1.12", "about_this_form": ["A wider search in r²SCAN has since found a lower form at this site and charge."], "O": "atom 165", "is": "the most changed O within 4 Å", "neighbours_(and_how_many_O_each_metal_has)": "Ga at 1.80 Å (4 O), In at 2.16 Å (6 O), In at 2.18 Å (5 O)", "from_the_defect_Å": 2.98, "in_the_perfect_film": "Ga at 1.85 Å (4 O), In at 2.24 Å (6 O), In at 2.25 Å (5 O)", "moved_from_there_Å": 0.27, "initial-state_shift_in_r²SCAN_eV": -0.19, "of_which_the_change_from_the_perfect_film_eV": -0.22, "absorption_in_the_perfect_film": {"cross-section_in_Mb_at_every_0.5_eV_from_528_eV": {"r²SCAN, whole hole": "0.00 0.00 0.00 0.00 0.00 0.02 0.07 0.19 0.40 0.73 1.04 1.05 0.89 0.67 0.60 0.68 0.77 0.83 0.80 0.69 0.60 0.59 0.59 0.55 0.55 0.53 0.48 0.45 0.43 0.41 0.37 0.35 0.38 0.38 0.36 0.34 0.34 0.33 0.30 0.28 0.30", "r²SCAN, half a hole": "0.00 0.00 0.00 0.00 0.02 0.06 0.13 0.24 0.43 0.74 0.97 0.98 0.89 0.76 0.73 0.82 0.91 0.93 0.92 0.88 0.85 0.78 0.68 0.67 0.71 0.68 0.61 0.58 0.58 0.51 0.44 0.45 0.44 0.43 0.41 0.40 0.41 0.38 0.35 0.34 0.34", "LAK, whole hole": "0.00 0.00 0.00 0.00 0.01 0.02 0.08 0.20 0.41 0.74 1.04 1.03 0.85 0.65 0.62 0.68 0.72 0.74 0.72 0.65 0.58 0.58 0.58 0.54 0.53 0.53 0.49 0.45 0.41 0.39 0.36 0.35 0.37 0.37 0.35 0.34 0.34 0.33 0.29 0.28 0.30"}, "peaks_in_eV_(and_Mb)": {"r²SCAN, whole hole": "533.2 (1.08), 536.6 (0.83)", "r²SCAN, half a hole": "533.2 (0.99), 536.6 (0.93), 540.1 (0.71)", "LAK, whole hole": "533.2 (1.08), 536.5 (0.75)"}, "edge_eV": {"r²SCAN, whole hole": 531.67, "r²SCAN, half a hole": 531.52, "LAK, whole hole": 531.64}, "mean_energy_eV": {"r²SCAN, whole hole": 538.29, "r²SCAN, half a hole": 538.49, "LAK, whole hole": 538.28}}, "absorption_with_the_defect": {"cross-section_in_Mb_at_every_0.5_eV_from_528_eV": {"r²SCAN, whole hole": "0.00 0.00 0.00 0.00 0.01 0.04 0.12 0.27 0.41 0.60 0.89 1.00 0.79 0.56 0.53 0.61 0.73 0.74 0.68 0.71 0.72 0.71 0.64 0.62 0.70 0.73 0.61 0.48 0.40 0.39 0.39 0.37 0.32 0.28 0.28 0.30 0.30 0.31 0.32 0.30 0.30", "r²SCAN, half a hole": "0.00 0.00 0.00 0.01 0.03 0.09 0.19 0.27 0.36 0.56 0.85 0.97 0.83 0.65 0.60 0.68 0.80 0.81 0.79 0.81 0.89 0.88 0.76 0.77 0.89 0.92 0.79 0.63 0.55 0.54 0.50 0.43 0.37 0.35 0.35 0.34 0.35 0.37 0.36 0.35 0.35", "LAK, whole hole": "0.00 0.00 0.00 0.00 0.01 0.05 0.14 0.29 0.41 0.59 0.86 0.99 0.80 0.59 0.55 0.63 0.71 0.68 0.61 0.64 0.68 0.68 0.63 0.59 0.65 0.70 0.61 0.48 0.42 0.39 0.37 0.34 0.31 0.28 0.28 0.29 0.29 0.31 0.31 0.30 0.30"}, "peaks_in_eV_(and_Mb)": {"r²SCAN, whole hole": "533.4 (1.01), 536.2 (0.76), 537.9 (0.72), 540.3 (0.74)", "r²SCAN, half a hole": "533.4 (0.97), 536.2 (0.82), 538.2 (0.91), 540.3 (0.93)", "LAK, whole hole": "533.4 (0.99), 536.1 (0.72), 538.3 (0.69), 540.4 (0.70)"}, "edge_eV": {"r²SCAN, whole hole": 531.44, "r²SCAN, half a hole": 531.34, "LAK, whole hole": 531.36}, "mean_energy_eV": {"r²SCAN, whole hole": 538.38, "r²SCAN, half a hole": 538.64, "LAK, whole hole": 538.34}}, "change_from_the_perfect_film_eV": {"edge": {"r²SCAN, whole hole": -0.23, "r²SCAN, half a hole": -0.19, "LAK, whole hole": -0.28}, "mean energy": {"r²SCAN, whole hole": 0.09, "r²SCAN, half a hole": 0.15, "LAK, whole hole": 0.06}}, "run_times": ["r²SCAN ground state, with core levels and field gradients, in VASP, 2 runs (179 to 180 atoms): 660 to 956 s each on 16 vCPUs (AMD EPYC, Intel Xeon).", "r²SCAN single point with a core hole, and its absorption at that density, in VASP, 2 runs (179 to 180 atoms): 2,751 to 3,668 s each on 16 vCPUs (AMD EPYC).", "r²SCAN single point with half a core hole, and its absorption at that density, in VASP, 2 runs (179 to 180 atoms): 2,588 to 3,131 s each on 16 vCPUs (AMD EPYC).", "LAK single point with a core hole, and its absorption at that density, in VASP, 2 runs (179 to 180 atoms): 2,904 to 2,981 s each on 16 vCPUs (AMD EPYC).", "LAK ground state, with core levels and field gradients, in VASP, 2 runs (179 to 180 atoms): 690 to 1,399 s each on 16 vCPUs (AMD EPYC)."]}